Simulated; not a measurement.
{"formula": "YRu2Ga2B", "space_group": "P4/mmm", "property": "Bader charges", "method": {"name": "r²SCAN, with Bader's analysis of the density", "program": "our DFT code", "known_error": "In our tests on over 100 crystals, our DFT code's and VASP's mean charges of an element differed by 0.01 e in the median, and by about 0.3 e at most, in perchlorates, where our DFT code's match a calculation with all the electrons."}, "notes": ["A Bader charge is not an oxidation state: in a salt it's usually smaller, and in an alloy it also counts how the atoms share the space.", "Our own script averages the atoms' charges, and gives any maximum of the density on a bond between two like atoms of a non-metal or metalloid to those atoms.", "Electrons between the atoms, as in an electride, count as an atom's unless the density has a maximum there."], "structure": {"cell": {"a": 4.159, "c": 5.408}, "sites": [["Y", "1a", 0, 0, 0], ["Ru", "2e", 0, 0.5, 0.5], ["Ga", "2h", 0.5, 0.5, 0.2284], ["B", "1b", 0, 0, 0.5]], "relaxed_in": "r²SCAN", "starting_structure": "a calculated one, made by putting other elements into a structure from the Materials Project or the Crystallography Open Database and relaxing it with the learned potential PET-OMat"}, "values": {"mean_charges_e": {"Y": 1.78, "Ru": -0.56, "Ga": -0.11, "B": -0.42}, "mean_basin_volumes_Å3": {"Y": 15.6, "Ru": 17.8, "Ga": 16.7, "B": 9.1}}, "ground_state": {"method": "r²SCAN", "program": "our DFT code", "energy_above_hull_meV_per_atom": 0, "magnetic_order": "none"}, "run_times": {"this_property": ["Our DFT code, r²SCAN single point with Bader charges (6 atoms, 972 k-points): 18 s on 4 vCPUs (AMD EPYC)."]}}